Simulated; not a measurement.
{"formula": "RbGeI2Br", "space_group": "Cm", "property": "Bader charges", "method": {"name": "r²SCAN+rVV10, with Bader's analysis of the density", "program": "our DFT code", "known_error": "In our tests on over 100 crystals, our DFT code's and VASP's mean charges of an element differed by 0.01 e in the median, and by about 0.3 e at most, in perchlorates, where our DFT code's match a calculation with all the electrons."}, "notes": ["A Bader charge is not an oxidation state: in a salt it's usually smaller, and in an alloy it also counts how the atoms share the space.", "Our own script averages the atoms' charges, and gives any maximum of the density on a bond between two like atoms of a non-metal or metalloid to those atoms.", "The values leave out spin–orbit coupling."], "caution": "The crystal's structure or ground state is in some doubt; see the notes after the results.", "values": {"mean_charges_e": {"Rb": 0.88, "Ge": 0.8, "I": -0.54, "Br": -0.61}, "mean_basin_volumes_Å3": {"Rb": 33.5, "Ge": 18.4, "I": 50.4, "Br": 40.5}}, "structure": {"cell": {"a": 8.396, "b": 8.285, "c": 5.557, "beta": 91.72}, "sites": [["Rb", "2a", 0, 0, 0], ["Ge", "2a", 0.514, 0, 0.4628], ["I", "4b", 0.2396, 0.2512, 0.5065], ["Br", "2a", 0.4918, 0, 0.0143]], "relaxed_in": "r²SCAN+rVV10", "starting_structure": "a calculated one, made by putting other elements into a structure from the Materials Project or the Crystallography Open Database and relaxing it with the learned potential PET-OMat"}, "ground_state": {"method": "r²SCAN+rVV10", "program": "our DFT code", "energy_above_hull_meV_per_atom": 31, "magnetic_order": "none"}, "notes_on_the_results": {"notes": ["The remaining notes are on the crystal's structure and ground state.", "The crystal's relaxation moved far from the starting structure.", "At its size, the gap in r²SCAN+rVV10 is typically 20 to 40% too narrow, by our tests, and can be under half the real one."]}, "run_times": {"this_property": ["Our DFT code, r²SCAN+rVV10 single point with Bader charges (5 atoms, 200 k-points): 31 s on 4 vCPUs (Intel Xeon)."]}}